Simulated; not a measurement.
{"series": "The ions of Zr(NHMe2)X4, in the gas", "what_changes": "the ligand X", "about": "These values are gathered from the members' own records, and the series may have further members that aren't given here. A pair of members is compared in the methods that have both. The methods disagree on it if two put it in opposite orders, each by more than any stated margin, and it's otherwise too close to tell if one is within that margin. Signs are counted likewise. A percentage is null where the mean size is within the margin. Agreement between methods doesn't show that they're right.", "quantities": [{"quantity": "the vertical ionisation energy, in eV", "methods_and_checks": ["Single points in PySCF, in a triple-zeta basis with diffuse functions (quadruple zeta for CCSD(T)), on ωB97X-D3(BJ) structures, with a shared spin–orbit shift and, unless the value is vertical, zero-point energy. A member may never have been made. The check that follows covers only the members that are marked as within it. On 24 measured vertical ionisation energies of transition metals' compounds (d⁰ and d¹⁰ halides and oxides, metallocenes and two carbonyls), ωB97M-V is off by a mean of 0.22 eV (2.3%), which passes the limit of 5% that was set beforehand, as do its trends."], "members": [{"member": "ZrF4(NHMe2) (X = F)", "ωB97M-V": 11.22, "PBE0-D3(BJ)": 10.96, "r²SCAN-D4": 10.65, "B2GP-PLYP-D3(BJ)": 11.23}, {"member": "ZrCl4(NHMe2) (X = Cl)", "ωB97M-V": 10.89, "PBE0-D3(BJ)": 10.41, "r²SCAN-D4": 10.06, "B2GP-PLYP-D3(BJ)": 10.83}, {"member": "Zr(OMe)4(NHMe2) (X = OMe, methoxo)", "ωB97M-V": 9.25, "PBE0-D3(BJ)": 8.61, "r²SCAN-D4": 8.14, "B2GP-PLYP-D3(BJ)": 9.05}], "agreement": {"margin": 0.05, "all methods": {"on_each_member's_sign": {"agree": 3, "disagree": 0}, "on_each_pair's_order": {"agree": 3, "disagree": 0}}, "PBE0-D3(BJ) against ωB97M-V": {"on_each_member's_sign": {"agree": 3, "disagree": 0}, "on_each_pair's_order": {"agree": 3, "disagree": 0}, "mean_difference": -0.46, "mean_absolute_difference_as_percent_of_the_mean_size": 4.4, "mean_absolute_difference_in_changes_between_members_as_percent_of_their_mean_size": 19.3}, "r²SCAN-D4 against ωB97M-V": {"on_each_member's_sign": {"agree": 3, "disagree": 0}, "on_each_pair's_order": {"agree": 3, "disagree": 0}, "mean_difference": -0.837, "mean_absolute_difference_as_percent_of_the_mean_size": 8.0, "mean_absolute_difference_in_changes_between_members_as_percent_of_their_mean_size": 27.4}, "B2GP-PLYP-D3(BJ) against ωB97M-V": {"on_each_member's_sign": {"agree": 3, "disagree": 0}, "on_each_pair's_order": {"agree": 3, "disagree": 0}, "mean_difference": -0.0833, "mean_absolute_difference_as_percent_of_the_mean_size": 0.9, "mean_absolute_difference_in_changes_between_members_as_percent_of_their_mean_size": 10.7}}}, {"quantity": "the adiabatic ionisation energy, in eV", "methods_and_checks": ["Single points in PySCF, in a triple-zeta basis with diffuse functions (quadruple zeta for CCSD(T)), on ωB97X-D3(BJ) structures, with a shared spin–orbit shift and, unless the value is vertical, zero-point energy. A member may never have been made. Each ion has the lowest form that any start reached. Other isomers weren't searched for, and may lie lower. The check that follows covers only the members that are marked as within it. On 23 measured adiabatic ionisation energies of transition metals' compounds (small oxides, carbonyls, Cp compounds and three monofluorides), ωB97M-V is off by a mean of 0.22 eV (2.9%), which passes the limit of 5% that was set beforehand, as do its trends."], "members": [{"member": "ZrF4(NHMe2) (X = F)", "note": "ZrF4(NHMe2)⁺ has 1 stretched or broken Zr–N bond (4.71 Å). Without the long bond, its pieces are ZrF4 (Hirshfeld charge +0.13) and C2H7N (Hirshfeld charge +0.87). So this value isn't comparable with an intact ion's.", "ωB97M-V": 8.92, "PBE0-D3(BJ)": 8.68, "r²SCAN-D4": 8.63, "B2GP-PLYP-D3(BJ)": 8.95}, {"member": "ZrCl4(NHMe2) (X = Cl)", "note": "ZrCl4(NHMe2)⁺ has 1 stretched or broken Zr–N bond (4.23 Å). Without the long bond, its pieces are ZrCl4 (Hirshfeld charge +0.15) and C2H7N (Hirshfeld charge +0.85). So this value isn't comparable with an intact ion's.", "ωB97M-V": 8.92, "PBE0-D3(BJ)": 8.68, "r²SCAN-D4": 8.58, "B2GP-PLYP-D3(BJ)": 8.94}, {"member": "Zr(OMe)4(NHMe2) (X = OMe, methoxo)", "note": "Zr(OMe)4(NHMe2)⁺ has 1 stretched or broken Zr–N bond (3.65 Å). Without the long bond, its pieces are C4H12O4Zr (Hirshfeld charge +0.27) and C2H7N (Hirshfeld charge +0.73). DFT tends to favour such a sharing of the charge falsely. So this value isn't comparable with an intact ion's.", "ωB97M-V": 7.77, "PBE0-D3(BJ)": 7.5, "r²SCAN-D4": 7.44, "B2GP-PLYP-D3(BJ)": 7.73}], "agreement": {"margin": 0.05, "all methods": {"on_each_member's_sign": {"agree": 3, "disagree": 0}, "on_each_pair's_order": {"agree": 2, "disagree": 0, "too_close_to_tell": 1}}, "PBE0-D3(BJ) against ωB97M-V": {"on_each_member's_sign": {"agree": 3, "disagree": 0}, "on_each_pair's_order": {"agree": 2, "disagree": 0, "too_close_to_tell": 1}, "mean_difference": -0.25, "mean_absolute_difference_as_percent_of_the_mean_size": 2.9, "mean_absolute_difference_in_changes_between_members_as_percent_of_their_mean_size": 2.6}, "r²SCAN-D4 against ωB97M-V": {"on_each_member's_sign": {"agree": 3, "disagree": 0}, "on_each_pair's_order": {"agree": 2, "disagree": 0, "too_close_to_tell": 1}, "mean_difference": -0.32, "mean_absolute_difference_as_percent_of_the_mean_size": 3.7, "mean_absolute_difference_in_changes_between_members_as_percent_of_their_mean_size": 4.3}, "B2GP-PLYP-D3(BJ) against ωB97M-V": {"on_each_member's_sign": {"agree": 3, "disagree": 0}, "on_each_pair's_order": {"agree": 2, "disagree": 0, "too_close_to_tell": 1}, "mean_difference": 0.00333, "mean_absolute_difference_as_percent_of_the_mean_size": 0.4, "mean_absolute_difference_in_changes_between_members_as_percent_of_their_mean_size": 6.1}}}, {"quantity": "the adiabatic electron affinity, in eV", "methods_and_checks": ["Single points in PySCF, in a triple-zeta basis with diffuse functions (quadruple zeta for CCSD(T)), on ωB97X-D3(BJ) structures, with a shared spin–orbit shift and, unless the value is vertical, zero-point energy. A member may never have been made. Each ion has the lowest form that any start reached. Other isomers weren't searched for, and may lie lower. The check that follows covers only the members that are marked as within it. On 36 measured adiabatic electron affinities of transition metals' compounds (mostly oxides and carbonyls, with only two halides), ωB97M-V is off by a mean of 0.20 eV (9.8%), which passes the limit of 12% that was set beforehand, as do its trends."], "members": [{"member": "ZrF4(NHMe2) (X = F)", "note": "In ωB97M-V the anion lies above the neutral and a free electron, so it's at best metastable.", "ωB97M-V": -0.13, "PBE0-D3(BJ)": -0.1, "r²SCAN-D4": -0.06, "B2GP-PLYP-D3(BJ)": -0.17}, {"member": "ZrCl4(NHMe2) (X = Cl)", "ωB97M-V": 1.35, "PBE0-D3(BJ)": 1.2, "r²SCAN-D4": 1.1, "B2GP-PLYP-D3(BJ)": 1.12}, {"member": "Zr(OMe)4(NHMe2) (X = OMe, methoxo)", "note": "No form of Zr(OMe)4(NHMe2)⁻ was found that holds its electron and lies less than 1 eV above Zr(OMe)4(NHMe2), in ωB97X-D3(BJ) and without zero-point energy."}], "agreement": {"margin": 0.05, "all methods": {"on_each_member's_sign": {"agree": 2, "disagree": 0}, "on_each_pair's_order": {"agree": 1, "disagree": 0}}, "PBE0-D3(BJ) against ωB97M-V": {"on_each_member's_sign": {"agree": 2, "disagree": 0}, "on_each_pair's_order": {"agree": 1, "disagree": 0}, "mean_difference": -0.06, "mean_absolute_difference_as_percent_of_the_mean_size": 12.2, "mean_absolute_difference_in_changes_between_members_as_percent_of_their_mean_size": 12.2}, "r²SCAN-D4 against ωB97M-V": {"on_each_member's_sign": {"agree": 2, "disagree": 0}, "on_each_pair's_order": {"agree": 1, "disagree": 0}, "mean_difference": -0.09, "mean_absolute_difference_as_percent_of_the_mean_size": 21.6, "mean_absolute_difference_in_changes_between_members_as_percent_of_their_mean_size": 21.6}, "B2GP-PLYP-D3(BJ) against ωB97M-V": {"on_each_member's_sign": {"agree": 2, "disagree": 0}, "on_each_pair's_order": {"agree": 1, "disagree": 0}, "mean_difference": -0.135, "mean_absolute_difference_as_percent_of_the_mean_size": 18.2, "mean_absolute_difference_in_changes_between_members_as_percent_of_their_mean_size": 12.8}}}, {"quantity": "the peak of the total cross section for ionisation by electrons, in Å²", "methods_and_checks": ["The binary-encounter-Bethe (BEB) model, on PySCF's Hartree–Fock orbitals with its threshold moved to DFT's ionisation energy, or on G₀W₀'s levels from ωB97X-D3(BJ). Both have core potentials beyond Ne. On 1 measured peak cross section of a transition metal's compound, BEB on Hartree–Fock's levels is off by 0.30 Å² (2.0%), but that is too few to judge."], "members": [{"member": "ZrF4(NHMe2) (X = F)", "BEB on Hartree–Fock's levels": 14.0, "BEB on G₀W₀'s levels": 16.4}, {"member": "ZrCl4(NHMe2) (X = Cl)", "BEB on Hartree–Fock's levels": 23.2, "BEB on G₀W₀'s levels": 26.5}, {"member": "Zr(OMe)4(NHMe2) (X = OMe, methoxo)", "BEB on Hartree–Fock's levels": 29.9, "BEB on G₀W₀'s levels": 34.2}], "agreement": {"BEB on G₀W₀'s levels against BEB on Hartree–Fock's levels": {"on_each_member's_sign": {"agree": 3, "disagree": 0}, "on_each_pair's_order": {"agree": 3, "disagree": 0}, "mean_difference": 3.33, "mean_absolute_difference_as_percent_of_the_mean_size": 14.9, "mean_absolute_difference_in_changes_between_members_as_percent_of_their_mean_size": 11.9}}}, {"quantity": "the mean static electronic polarisability, in Å³", "methods_and_checks": ["ωB97M-V without its VV10 term, in PySCF, with all electrons in x2c-TZVPPall and diffuse functions. The polarisability is the electronic part alone, from the dipole in small static fields. The check that follows covers only the members that are marked as within it. On 16 measured polarisabilities (of hydrides, halides, three metallocenes and OsO4), ωB97M-V is off by a mean of 0.31 Å³ (3.6%), which passes the limit of 6% that was set beforehand, as do its trends."], "members": [{"member": "ZrF4(NHMe2) (X = F)", "ωB97M-V": 10.5}, {"member": "ZrCl4(NHMe2) (X = Cl)", "ωB97M-V": 19.6}, {"member": "Zr(OMe)4(NHMe2) (X = OMe, methoxo)", "ωB97M-V": 21.9}]}]}